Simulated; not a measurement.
{"formula": "P4ON6", "space_group": "Pnnm", "property": "electric field gradients and quadrupole couplings", "method": {"name": "r²SCAN", "program": "dft", "known_error": "In our tests on 74 crystals, 83 quadrupole couplings of various elements lay typically 10% from the measured ones, and within 25% four times in five, though small ones can be far off."}, "notes": ["The gradients are for atoms at rest. Vzz is the tensor's principal value of largest size. A coupling is the size of eQVzz/h, for the isotope's tabulated quadrupole moment Q (Stone, IAEA, INDC(NDS)-0833, 2021). A site's number counts its element's sites in the structure's order.", "The remaining notes are on the crystal's structure and ground state.", "The gap in r²SCAN is typically 20 to 30% too narrow, by our tests."], "caution": "Some of these results are doubtful; see the notes after them.", "structure": {"cell": {"a": 6.115, "b": 6.859, "c": 6.839}, "sites": [["P", "4e", 0, 0, 0.1859], ["P", "4g", 0.2057, 0.36, 0], ["O", "2c", 0, 0.5, 0], ["N", "4g", 0.1022, 0.137, 0], ["N", "8h", 0.1754, 0.8794, 0.2987]], "relaxed_in": "r²SCAN", "starting_structure": "a calculated one from the Materials Project"}, "values": {"sites": {"P1": {"Vzz_1e21_V_per_m2": 4.46, "asymmetry": 0.81}, "P2": {"Vzz_1e21_V_per_m2": 6.23, "asymmetry": 0.7}, "O": {"Vzz_1e21_V_per_m2": 16.1, "asymmetry": 0.11, "isotope": "17O", "quadrupole_coupling_size_MHz": 9.97, "highest_NQR_line_MHz": 2.98}, "N1": {"Vzz_1e21_V_per_m2": -8.26, "asymmetry": 0.01, "Vzz_axis": "at 87° to its shortest bond (to P)", "isotope": "14N", "quadrupole_coupling_size_MHz": 4.08, "highest_NQR_line_MHz": 3.07}, "N2": {"Vzz_1e21_V_per_m2": 6.33, "asymmetry": 0.22, "Vzz_axis": "at 18° to its shortest bond (to P)", "isotope": "14N", "quadrupole_coupling_size_MHz": 3.13, "highest_NQR_line_MHz": 2.52}}}, "ground_state": {"method": "r²SCAN", "program": "dft", "energy_above_hull_meV_per_atom": 0, "magnetic_order": "none"}, "notes_on_the_results": {"notes": ["By Löwdin's projections, N1's p orbital along the axis of Vzz holds 1.75 electrons, and the two across it 1.37 each on average; N2's p orbital along the axis of Vzz holds 1.31 electrons, and the two across it 1.65 each on average. These counts move charge from anions to cations, so they compare only between sites with like neighbours, and to about 0.03 electron. They can explain a change of tens of percent in a gradient, but no smaller one.", "Where the asymmetry is near 1, Vzz's sign and axis say little."]}, "run_times": {"this_property": ["r²SCAN single point with electric field gradients (22 atoms, 128 k-points): 8 s on 4 vCPUs (AMD EPYC).", "r²SCAN single point (22 atoms, 128 k-points): 14 s on 4 vCPUs (AMD EPYC).", "Together these used 88 vCPU-seconds."]}}